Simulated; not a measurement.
{"formula": "Al4SnS7", "space_group": "Pmn2_1", "property": "electric field gradients and quadrupole couplings", "method": {"name": "r²SCAN", "program": "dft", "known_error": "In our tests on 74 crystals, 83 quadrupole couplings of various elements lay typically 10% from the measured ones, and within 25% four times in five, though small ones can be far off."}, "notes": ["The gradients are for atoms at rest. Vzz is the tensor's principal value of largest size. A coupling is the size of eQVzz/h, for the isotope's tabulated quadrupole moment Q (Stone, IAEA, INDC(NDS)-0833, 2021). A site's number counts its element's sites in the structure's order.", "Spin–orbit coupling is left out, which can move the gradients at and beside Sn. In our tests it moved some heavy elements' by next to nothing, and Bi's in Bi₂Se₃ by over half.", "The remaining notes are on the crystal's structure and ground state.", "The crystal lies 8 meV per atom above another structure of this formula, one built by analogy with a form of Ga₄SnS₇, in space group Pc.", "The gap in r²SCAN is typically 20 to 30% too narrow, by our tests."], "values": {"sites": {"Al1": {"Vzz_1e21_V_per_m2": -1.98, "asymmetry": 0.11, "Vzz_axis": "towards a neighbouring S", "isotope": "27Al", "quadrupole_coupling_size_MHz": 7.01, "highest_NQR_line_MHz": 2.1}, "Al2": {"Vzz_1e21_V_per_m2": -2.3, "asymmetry": 0.35, "Vzz_axis": "towards a neighbouring S", "isotope": "27Al", "quadrupole_coupling_size_MHz": 8.17, "highest_NQR_line_MHz": 2.39}, "Sn": {"Vzz_1e21_V_per_m2": -13.9, "asymmetry": 0.43}, "S1": {"Vzz_1e21_V_per_m2": -8.08, "asymmetry": 0.2, "isotope": "33S", "quadrupole_coupling_size_MHz": 13.6, "highest_NQR_line_MHz": 6.82}, "S2": {"Vzz_1e21_V_per_m2": -6.8, "asymmetry": 0.14, "isotope": "33S", "quadrupole_coupling_size_MHz": 11.4, "highest_NQR_line_MHz": 5.72}, "S3": {"Vzz_1e21_V_per_m2": -8.12, "asymmetry": 0.65, "isotope": "33S", "quadrupole_coupling_size_MHz": 13.6, "highest_NQR_line_MHz": 7.28}, "S4": {"Vzz_1e21_V_per_m2": -7.53, "asymmetry": 0.06, "isotope": "33S", "quadrupole_coupling_size_MHz": 12.6, "highest_NQR_line_MHz": 6.32}}}, "structure": {"cell": {"a": 14.981, "b": 6.389, "c": 5.983}, "sites": [["Al", "4b", 0.1231, 0.1596, 0], ["Al", "4b", 0.2465, 0.68, 0.0077], ["Sn", "2a", 0, 0.4821, 0.5304], ["S", "2a", 0, 0.3426, 0.1028], ["S", "4b", 0.1207, 0.1869, 0.6194], ["S", "4b", 0.1242, 0.8347, 0.1188], ["S", "4b", 0.2464, 0.338, 0.1242]], "relaxed_in": "r²SCAN", "starting_structure": "a calculated one from the Alexandria database"}, "ground_state": {"method": "r²SCAN", "program": "dft", "energy_above_hull_meV_per_atom": 8, "magnetic_order": "none"}, "notes_on_the_results": {"notes": ["By Löwdin's projections, Al1's p orbital along the axis of Vzz holds 0.56 electrons, and the two across it 0.51 each on average; Al2's p orbital along the axis of Vzz holds 0.56 electrons, and the two across it 0.51 each on average. These counts move charge from anions to cations, so they compare only between sites with like neighbours, and to about 0.03 electron. In our tests an imbalance of under 0.2 electron followed the gradient poorly."]}, "run_times": {"this_property": ["r²SCAN single point with electric field gradients (24 atoms, 80 k-points): 12 s on 16 vCPUs (AMD EPYC).", "r²SCAN single point (24 atoms, 80 k-points): 30 s on 16 vCPUs (Intel Xeon).", "Together these used 11 vCPU-minutes."]}}